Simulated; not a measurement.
{"formula": "Sc2Se3", "space_group": "Fddd", "property": "band gap under pressure", "method": {"name": "r²SCAN, from cells of slightly less and more volume with the shape and atoms relaxed, at 0 K", "program": "dft", "known_error": "In our tests of r²SCAN on nine mostly stiff crystals without moments, the gap's dE/d ln V was on average 1.0 eV from the measured one and its dE/dP 7 meV per GPa, though a soft crystal's error per GPa can be many times that."}, "structure": {"origin_choice": 2, "cell": {"a": 7.724, "b": 10.882, "c": 23.079}, "sites": [["Sc", "16g", 0.125, 0.125, 0.042], ["Sc", "16g", 0.125, 0.125, 0.3762], ["Se", "16e", 0.3703, 0.125, 0.125], ["Se", "32h", 0.1199, 0.3722, 0.2066]], "relaxed_in": "r²SCAN", "starting_structure": "a calculated one from the Materials Project"}, "values": {"gap_slope_with_pressure_meV_per_GPa": -65.8, "gap_slope_with_log_volume_eV": 3.39, "least_direct_gap_slope_with_log_volume_eV": 3.6, "hydrostatic_bulk_modulus_GPa": 51.5}, "ground_state": {"method": "r²SCAN", "program": "dft", "energy_above_hull_meV_per_atom": 0, "band_gap_eV": 0.98, "magnetic_order": "none"}, "notes_on_the_results": {"notes": ["With 2% less and more volume (steps of 0.02 in ln V), and the shape and atoms relaxed, the pressure changes by +1.07 and −0.99 GPa, which is a bulk modulus of 51.5 GPa. Each 1% of volume changes a by 0.37%, b by 0.33% and c by 0.30%.", "The r²SCAN gap changes by −72 meV when squeezed and by +63 meV when stretched, so dE/d ln V is 3.39 eV and dE/dP is −65.8 meV per GPa.", "The least direct gap changes by −77 meV when squeezed and by +67 meV when stretched, so its dE/d ln V is 3.60 eV and its dE/dP is −69.9 meV per GPa.", "The remaining notes are on the crystal's structure and ground state.", "At its size, the gap in r²SCAN is typically 20 to 40% too narrow, by our tests, and can be under half the real one."]}, "run_times": {"this_property": ["r²SCAN relaxation in a fixed cell, 6 runs (20 atoms, 96 k-points): from 15 s (1 step) to 90 s (6 steps) on 16 vCPUs (AMD EPYC), summing to 5.9 min.", "r²SCAN single point with band energies, 3 runs (20 atoms, bands at 22 k-points): from 9 s (48 k-points) to 10 s (25 k-points) on 16 vCPUs (AMD EPYC), summing to 28 s.", "Together these used 1.7 vCPU-hours."]}}